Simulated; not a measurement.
{"formula": "CoIr8", "space_group": "I4/mmm", "property": "orbital make-up of the electronic states", "method": {"name": "r²SCAN, with Löwdin's projections of the states", "program": "our DFT code", "known_error": "In our tests on 61 crystals, our DFT code and VASP agreed within 0.05 eV on a centre and 1 point on a share nine times in ten, but another choice of orbitals often changes a share by 10 to 60% of itself, and typically moves a centre by 0.1 eV, or by 0.3 for an early metal's d and 0.7 for a metal's p."}, "notes": ["Our DFT code projects the states on free atoms' orbitals, made orthogonal by Löwdin's method, and our own script averages over energy, so counts and shares are approximate.", "A shell's centre is the mean energy of the middle 80% of its filled states, over all its element's atoms, and its marks are the means around their 10% and 90% points. Its count includes its share of the bonds, so a formally empty shell has one too.", "Energies are from the Fermi level, and states are counted down to −12 eV. A shell may have gaps between its marks, so its centre is a mean and needn't be a level. Weight in a distant band can pull a mark far out, and the centre too.", "Densities of states are of both spins, and are converged to about 5%, except beside narrow peaks and in dips. Those at the Fermi level are averaged over about 0.1 eV, so beside a steep edge they take in its tail.", "The rest of the states lies in shells that aren't named, such as most elements' outer s, or in no orbital, as between the atoms. Most metals' empty p shells aren't projected on, so their neighbours' counts and shares take in part of that weight.", "These states are calculated without spin–orbit coupling, which would split Ir 5d.", "The remaining notes are on the crystal's structure and ground state.", "r²SCAN puts the magnetic metals Cr, Fe and Co too low in energy beside many of their compounds, so one that has been made can seem unstable, most of all where that element is among its competing phases.", "r²SCAN can give a metal moments that are too large, or that the real one lacks, and can choose the wrong order."], "structure": {"cell": {"a": 8.096, "c": 3.819}, "sites": [["Co", "2a", 0, 0, 0], ["Ir", "8h", 0.3339, 0.3339, 0], ["Ir", "8i", 0.3319, 0, 0]], "relaxed_in": "r²SCAN", "starting_structure": "a calculated one from the Alexandria database"}, "values": {"filled_shells": {"Co 3d": {"electrons_per_atom": 7.7, "centre_eV": -2.59, "lower_mark_eV": -5.0, "upper_mark_eV": -0.6}, "Ir 5d": {"electrons_per_atom": 7.8, "centre_eV": -3.95, "lower_mark_eV": -6.9, "upper_mark_eV": -0.9}}, "states_at_the_fermi_level_per_eV_per_atom": 0.93, "mean_states_per_eV_per_atom_in_ranges_from_the_fermi_level": {"−1.5 to 0 eV": 0.97, "−0.3 to 0 eV": 0.87, "0 to 0.3 eV": 1.03, "0 to 1.5 eV": 1.05}, "shares_at_the_fermi_level_percent": {"Ir 5d": 85, "Co 3d": 10, "the rest": 5}, "states_at_the_fermi_level_per_eV_per_atom_of_its_element": {"Co 3d": 0.82, "Ir 5d": 0.89}}, "ground_state": {"method": "r²SCAN", "program": "our DFT code", "energy_above_hull_meV_per_atom": 25, "magnetic_order": "antiferromagnetic"}, "notes_on_the_results": {"notes": ["Within 1.5 eV of the Fermi level the density of states, per eV and atom and averaged over about 0.1 eV, is highest (1.34) at +1.00 eV. Within 1.5 eV of the Fermi level it is lowest (0.59) at the upper end of that range."]}, "run_times": {"this_property": ["Our DFT code, r²SCAN single point with density of states (18 atoms, 225 k-points, 1,088-point k-mesh for the density of states, spin-polarised): 51 s on 16 vCPUs (AMD EPYC)."]}}